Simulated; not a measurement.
{"material": "amorphous SiO₂/largely crystalline HfO₂ with an oxide layer of 50% Dy and 50% Pr", "family": "dipole layers between amorphous silica and largely crystalline hafnia", "design": {"dopant": "Pr", "codopant": "Dy", "share": 50}, "added_cations_1e14_per_cm2": {"Dy": 3.63, "Pr": 3.63}, "method": "Learned potentials made this structure. NEP89 quenched the two films, and PET-MAD relaxed them, and then, with every mass set to 25 u, melted the middle of the stack at 5000 K, held it at 3200 K for 4.5 ps, cooled it to 1400 K in 9 ps and then to 100 K, and relaxed it. r²SCAN in our DFT code at 500 eV (PAW, Γ point, dipole correction) then relaxed it for up to 12 steps, towards 0.12 eV/Å. Atoms tagged 0 stayed where the potentials put them, and those tagged 2 moved as one body. The undoped stacks' and crystalline oxides' values were calculated beforehand in our DFT code, with the same PAW files. A threshold shift is the vacuum step of a blank, which is the same stack with a layer of HfO₂, less this stack's. The learned potential is poor for open 4f shells, so it melted Y in place of Dy, and only the DFT relaxation tells the two apart. There Dy is trivalent, with its 4f electrons held in the core, so their levels are left out of the gap. The learned potential is poor for open 4f shells, so it melted La in place of Pr, and only the DFT relaxation tells the two apart. There Pr is trivalent, with its 4f electrons held in the core, so their levels are left out of the gap.", "check_against_measurements": "This method missed its check: for six elements, differences between mean shifts were 0.32 V off, where 0.25 was allowed and predicting no change gives 0.44. That supports a large change's direction, and not its size. The other quantities are unchecked. Measured with Dy alone, in other stacks: about −0.25 V from a 1 nm cap, of which an unknown share reached the interface (Van Elshocht et al., Journal of Vacuum Science and Technology B 27, 209, 2009). No measured shift was compared for Pr.", "limits": "There is no silicon channel, gate metal or fixed charge, and the layer was put at the interface by hand. The potentials have no explicit long-range electrostatics. PET-MAD's energies favour large dipoles more than r²SCAN's do, so it probably exaggerates differences between layers. The slab's free faces can set its gap. The melt's height is fixed by an assumed volume for each oxide, which the added thickness mostly repeats.", "note": "This is one small glass. Its step scatters from glass to glass by 0.6 to 1.2 V, depending on the layer, so only the mean of many is a prediction. A state's shares are as our DFT code divides it among the atoms, and another division would give other shares.", "caution": "Some of these results are doubtful; see the notes after them.", "zero_of_the_shifts": "The blank only adds HfO₂ to HfO₂, which should shift nothing, yet its vacuum step lies 0.26 ± 0.05 V from that of the stack with no layer, for an unknown cause. So the zero of these shifts is unsure by about that much, and those from the blank were mostly more negative than the measured ones.", "threshold_shift_of_all_cells_V": {"mean": -0.549, "standard_error": 0.068, "cells": 128, "mean_from_the_stack_with_no_layer": -0.284}, "r2SCAN": {"vacuum_step_hafnia_less_silica_eV": -1.003, "slab_gap_eV": 3.771, "highest_filled_state_shares": {"Si": 0.0, "O": 0.95, "Hf": 0.05, "Dy": 0.0, "Pr": 0.0}, "lowest_empty_state_shares": {"Si": 0.02, "O": 0.38, "Hf": 0.1, "Dy": 0.06, "Pr": 0.45}, "threshold_shift_V": -1.019, "largest_force_left_eV_per_angstrom": 0.101, "dopants": {"Dy": {"effective_coordination_number": 5.4, "oxygen_bond_angstrom": 2.271, "share_of_its_oxygens_on_Si": 0.55, "share_of_its_oxygens_on_Hf": 0.55}, "Pr": {"effective_coordination_number": 5.85, "oxygen_bond_angstrom": 2.476, "share_of_its_oxygens_on_Si": 0.65, "share_of_its_oxygens_on_Hf": 0.39}}, "Si_O_Si_bridges": 41, "oxygens_on_one_Si": 14, "O_O_bonds": 0}, "structure_from_the_learned_potentials": {"cell_angstrom": [10.5, 10.5, 30.0], "elements": "Si O Si O Si O Si Si O O O Si O Si O O O Si O O O O Si O Si O O O O Si O O O O O O Si Si Si Si Si O O O O O Si O O O O O O O O O Si O O O Si Si O O O Si O Si O O Si Si O O Hf Hf O O Hf O Hf O O O O Hf Hf O Hf O Hf O O Hf O O O O O Hf O Hf O O O O Hf O O O O Hf O O Hf O O Hf Hf O O Hf O Hf Hf O Hf O O O Hf O O O Hf O O O O O O Hf Hf O O O O O Dy O O Dy Pr Pr O O O O O Dy Pr Dy Pr O", "tags": "01010000111111011111110110011001001011101000011110000010000101001101001012122112212112211222111221112121111122121111221112221212122122122212122211111111111111111111", "positions_angstrom": [[3.743, 9.258, 7.594], [4.295, 1.996, 11.495], [0.996, 9.025, 6.753], [6.325, 10.495, 14.287], [5.669, 6.847, 7.761], [3.729, 0.395, 7.808], [1.188, 6.043, 6.434], [9.689, 3.949, 6.202], [8.33, 8.98, 13.425], [2.492, 8.044, 12.681], [9.015, 3.496, 12.711], [8.718, 1.413, 9.64], [1.004, 7.639, 10.58], [1.581, 4.259, 11.144], [6.398, 7.084, 9.186], [5.864, 8.153, 13.019], [5.052, 3.602, 13.696], [7.544, 5.86, 14.953], [0.263, 4.726, 10.308], [8.858, 0.498, 10.951], [5.962, 5.738, 15.274], [1.471, 10.378, 13.407], [3.985, 4.706, 6.555], [10.15, 9.604, 15.185], [5.177, 9.446, 13.849], [5.349, 4.508, 5.629], [6.988, 3.467, 7.463], [8.732, 2.964, 10.139], [4.455, 8.704, 15.115], [10.188, 5.199, 8.868], [9.614, 4.097, 7.83], [10.497, 1.664, 14.708], [8.946, 6.193, 9.152], [3.477, 3.138, 6.793], [4.875, 4.247, 11.059], [4.702, 2.614, 8.875], [5.28, 3.117, 12.217], [7.477, 7.826, 12.734], [4.04, 3.068, 10.255], [4.295, 1.884, 7.491], [8.071, 3.668, 11.425], [2.595, 9.152, 6.445], [4.532, 5.652, 7.805], [8.241, 4.316, 5.497], [0.747, 9.041, 8.364], [2.506, 3.492, 10.049], [1.412, 6.966, 12.013], [7.838, 7.644, 11.176], [2.335, 5.665, 11.662], [8.18, 1.117, 6.459], [0.695, 7.567, 6.086], [9.844, 1.242, 8.468], [0.072, 10.287, 6.265], [0.232, 5.026, 5.616], [2.07, 9.925, 10.863], [2.716, 5.594, 6.03], [6.854, 4.629, 6.311], [5.634, 1.477, 6.678], [7.288, 1.22, 8.869], [6.834, 2.662, 11.952], [9.772, 1.103, 6.817], [0.796, 0.236, 14.855], [5.046, 8.304, 7.258], [3.22, 8.6, 8.988], [7.47, 5.092, 10.943], [7.645, 6.471, 10.074], [6.85, 6.189, 6.821], [1.731, 8.814, 9.671], [0.929, 5.877, 8.045], [10.278, 2.436, 6.018], [2.542, 9.694, 12.409], [7.044, 1.832, 7.373], [7.507, 1.393, 19.696], [3.067, 3.101, 22.49], [6.696, 1.657, 17.892], [1.818, 6.593, 24.077], [5.922, 4.848, 24.501], [4.208, 4.87, 17.576], [5.513, 8.571, 19.137], [0.672, 4.844, 24.503], [1.819, 3.095, 24.077], [4.867, 1.7, 16.964], [8.316, 3.095, 22.491], [5.234, 2.774, 19.206], [9.137, 6.404, 18.646], [9.73, 8.343, 22.973], [7.068, 3.096, 24.077], [1.823, 0.238, 16.11], [8.716, 3.166, 20.417], [0.674, 8.344, 24.497], [4.481, 8.347, 22.972], [5.596, 10.097, 22.687], [7.213, 4.582, 20.251], [8.854, 4.818, 17.306], [2.951, 4.398, 15.32], [0.674, 1.346, 24.5], [8.316, 6.599, 22.49], [3.976, 1.164, 20.72], [1.647, 8.339, 20.29], [5.518, 4.741, 19.111], [3.115, 4.849, 24.449], [8.009, 6.553, 20.393], [0.344, 6.592, 22.687], [8.382, 4.487, 15.268], [6.404, 6.683, 19.002], [9.564, 9.705, 18.73], [8.436, 10.132, 20.329], [9.482, 8.15, 20.794], [0.346, 3.096, 22.686], [3.065, 10.095, 22.489], [7.046, 8.623, 20.46], [9.731, 4.844, 22.974], [4.266, 5.203, 20.611], [9.569, 4.923, 20.904], [2.819, 10.066, 20.46], [1.728, 0.766, 19.292], [8.366, 1.349, 24.448], [1.817, 10.094, 24.074], [2.219, 4.908, 17.145], [3.898, 10.069, 18.614], [3.881, 7.471, 18.476], [9.731, 1.346, 22.973], [5.923, 1.346, 24.502], [7.067, 6.596, 24.076], [0.153, 7.804, 19.042], [3.116, 8.346, 24.447], [3.009, 6.742, 20.181], [3.115, 1.348, 24.442], [0.831, 8.299, 17.284], [8.362, 4.847, 24.445], [4.481, 4.847, 22.974], [1.579, 6.064, 18.907], [8.366, 8.346, 24.449], [8.315, 10.097, 22.491], [3.604, 1.747, 18.679], [5.595, 3.096, 22.688], [3.066, 6.596, 22.49], [5.924, 8.349, 24.5], [2.175, 3.01, 17.863], [0.342, 10.095, 22.687], [4.256, 8.434, 20.82], [4.483, 1.346, 22.971], [7.069, 10.096, 24.078], [5.595, 6.598, 22.686], [8.188, 1.132, 16.676], [6.522, 9.908, 17.975], [7.757, 6.38, 13.441], [9.658, 1.336, 20.865], [0.071, 3.822, 14.129], [2.366, 6.92, 15.732], [8.393, 6.887, 15.969], [0.198, 7.325, 15.362], [7.807, 9.457, 16.058], [8.42, 0.824, 13.072], [0.437, 6.556, 13.24], [6.945, 3.821, 17.475], [0.207, 5.046, 16.341], [1.307, 3.45, 12.471], [4.046, 10.076, 12.848], [2.971, 8.837, 16.825], [3.875, 6.281, 14.129], [5.028, 3.666, 15.862], [0.127, 1.244, 17.789], [9.478, 3.323, 18.477]]}, "structure_after_r2SCAN": {"cell_angstrom": [10.5, 10.5, 30.0], "elements": "Si O Si O Si O Si Si O O O Si O Si O O O Si O O O O Si O Si O O O O Si O O O O O O Si Si Si Si Si O O O O O Si O O O O O O O O O Si O O O Si Si O O O Si O Si O O Si Si O O Hf Hf O O Hf O Hf O O O O Hf Hf O Hf O Hf O O Hf O O O O O Hf O Hf O O O O Hf O O O O Hf O O Hf O O Hf Hf O O Hf O Hf Hf O Hf O O O Hf O O O Hf O O O O O O Hf Hf O O O O O Dy O O Dy Pr Pr O O O O O Dy Pr Dy Pr O", "tags": "01010000111111011111110110011001001011101000011110000010000101001101001012122112212112211222111221112121111122121111221112221212122122122212122211111111111111111111", "positions_angstrom": [[3.743, 9.258, 7.594], [4.279, 2.318, 11.54], [0.996, 9.025, 6.753], [6.316, 10.717, 14.141], [5.669, 6.847, 7.761], [3.729, 0.395, 7.808], [1.188, 6.043, 6.434], [9.689, 3.949, 6.202], [8.34, 9.17, 13.36], [2.369, 8.232, 12.662], [9.105, 3.539, 12.622], [8.712, 1.48, 9.638], [0.978, 7.71, 10.534], [1.647, 4.396, 11.103], [6.398, 7.084, 9.186], [5.864, 8.418, 12.798], [5.061, 4.192, 13.478], [7.481, 6.139, 14.795], [0.275, 4.798, 10.322], [8.87, 0.653, 10.991], [5.917, 6.074, 15.181], [1.46, 10.66, 13.255], [3.985, 4.706, 6.555], [10.13, 9.949, 15.001], [5.177, 9.67, 13.674], [5.349, 4.508, 5.629], [6.988, 3.467, 7.463], [8.662, 3.065, 10.056], [4.445, 8.898, 14.911], [10.188, 5.199, 8.868], [9.614, 4.097, 7.83], [10.554, 1.976, 14.668], [8.946, 6.193, 9.152], [3.477, 3.138, 6.793], [4.992, 4.454, 10.801], [4.702, 2.614, 8.875], [5.319, 3.473, 12.102], [7.482, 8.075, 12.588], [4.068, 3.242, 10.185], [4.295, 1.884, 7.491], [8.112, 3.778, 11.389], [2.595, 9.152, 6.445], [4.532, 5.652, 7.805], [8.241, 4.316, 5.497], [0.747, 9.041, 8.364], [2.548, 3.69, 9.953], [1.389, 7.073, 11.96], [7.9, 7.832, 11.051], [2.392, 5.826, 11.621], [8.18, 1.117, 6.459], [0.695, 7.567, 6.086], [9.844, 1.242, 8.468], [0.072, 10.287, 6.265], [0.232, 5.026, 5.616], [2.029, 10.035, 10.76], [2.716, 5.594, 6.03], [6.854, 4.629, 6.311], [5.634, 1.477, 6.678], [7.288, 1.22, 8.869], [6.837, 2.863, 11.986], [9.772, 1.103, 6.817], [0.827, 0.532, 14.71], [5.046, 8.304, 7.258], [3.22, 8.6, 8.988], [7.532, 5.231, 11.004], [7.676, 6.563, 10.066], [6.85, 6.189, 6.821], [1.73, 8.86, 9.643], [0.929, 5.877, 8.045], [10.278, 2.436, 6.018], [2.498, 9.876, 12.307], [7.044, 1.832, 7.373], [7.462, 1.691, 19.391], [3.024, 3.406, 22.181], [6.642, 1.912, 17.587], [1.776, 6.898, 23.767], [5.879, 5.152, 24.191], [4.145, 5.158, 17.325], [5.474, 8.836, 18.864], [0.629, 5.149, 24.194], [1.776, 3.4, 23.767], [4.814, 1.966, 16.656], [8.274, 3.399, 22.181], [5.163, 3.036, 18.892], [9.101, 6.708, 18.382], [9.688, 8.648, 22.663], [7.026, 3.4, 23.768], [1.865, 0.494, 15.943], [8.693, 3.459, 20.121], [0.631, 8.649, 24.188], [4.438, 8.652, 22.663], [5.553, 10.402, 22.378], [7.189, 4.867, 19.956], [8.798, 5.108, 17.077], [2.883, 4.642, 15.076], [0.631, 1.65, 24.19], [8.273, 6.903, 22.181], [3.902, 1.472, 20.406], [1.613, 8.625, 20.012], [5.48, 4.991, 18.844], [3.072, 5.154, 24.139], [7.96, 6.852, 20.102], [0.302, 6.897, 22.378], [8.311, 4.76, 15.069], [6.364, 6.955, 18.724], [9.471, 9.988, 18.373], [8.386, 10.435, 20.011], [9.446, 8.474, 20.49], [0.304, 3.4, 22.377], [3.022, 10.4, 22.18], [7.005, 8.912, 20.177], [9.688, 5.148, 22.664], [4.233, 5.486, 20.336], [9.54, 5.215, 20.595], [2.778, 10.354, 20.162], [1.688, 1.006, 18.972], [8.323, 1.654, 24.139], [1.775, 10.399, 23.764], [2.17, 5.211, 16.895], [3.875, 10.327, 18.337], [3.85, 7.721, 18.212], [9.689, 1.651, 22.663], [5.88, 1.65, 24.193], [7.024, 6.901, 23.766], [0.121, 8.088, 18.779], [3.073, 8.65, 24.138], [2.965, 7.02, 19.916], [3.072, 1.652, 24.132], [0.792, 8.572, 17.018], [8.32, 5.152, 24.136], [4.438, 5.152, 22.664], [1.526, 6.352, 18.653], [8.324, 8.651, 24.139], [8.272, 10.402, 22.182], [3.523, 2.007, 18.355], [5.552, 3.401, 22.379], [3.023, 6.901, 22.181], [5.881, 8.653, 24.19], [2.092, 3.283, 17.56], [0.3, 10.399, 22.377], [4.218, 8.718, 20.529], [4.44, 1.65, 22.662], [7.026, 10.401, 23.768], [5.552, 6.902, 22.376], [8.144, 1.424, 16.362], [6.482, 10.187, 17.715], [7.681, 6.618, 13.282], [9.614, 1.617, 20.546], [0.14, 4.116, 14.008], [2.314, 7.137, 15.545], [8.361, 7.166, 15.787], [0.156, 7.578, 15.161], [7.845, 9.669, 15.91], [8.449, 1.077, 13.121], [0.382, 6.583, 13.119], [6.883, 4.084, 17.226], [0.151, 5.358, 16.11], [1.422, 3.583, 12.425], [4.014, 10.254, 12.678], [2.943, 9.068, 16.606], [3.911, 6.538, 13.952], [4.952, 3.95, 15.653], [0.062, 1.555, 17.492], [9.458, 3.596, 18.181]]}, "notes_on_the_results": {"known_limit": "Where our DFT code holds a lanthanide's 4f shell in the core, it uses pslibrary's PAW files with an added f projector. That projector was set by agreement with VASP, so a repeat in VASP isn't wholly independent. "}, "run_times": ["melt and quench of 2 cells with the learned potential PET-MAD, 64 runs (164 atoms): 3,172 to 6,674 s each on 4 vCPUs (AMD EPYC, Intel Xeon).", "r²SCAN relaxation in our DFT code, 128 runs (164 atoms): 151 to 1,107 s each on 16 vCPUs (AMD EPYC, Intel Xeon).", "HSE06 single point in our DFT code, 4 runs (164 atoms): 592 to 872 s each on 16 vCPUs (AMD EPYC, Intel Xeon)."]}